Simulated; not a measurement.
{"formula": "CaRu4Ge6", "space_group": "I-42m", "property": "relaxed structure and formation energy", "method": {"name": "r²SCAN", "program": "dft", "known_error": "On alloys and other crystals with few anions or none in our tests, it missed measured formation enthalpies by 0.05 eV per atom and volumes by 1.5% on average. Its competing phases and elements may have used any of our builds. Put on one zero, their energies agreed within 0.13 meV per atom in nine of ten, but about one magnetic run in fifty ended in another state."}, "notes": ["A learned potential took the relaxation's first steps, and DFT finished it. No distortion of lower symmetry was looked for, except any that an order of spins or orbitals brings, so the crystal may be unstable against one.", "The hull is built from a list of measured and predicted phases of these elements, in the same method. Most of those were relaxed by a learned potential and then loosely by DFT, which in a few left the potential's cell as it was.", "In our tests the cohesive energies of 22 transition metals missed by 0.4 eV per atom on average, and a compound carries its elements' errors in proportion.", "A label such as Ge1 counts that element's sites, in the structure's order.", "The formation energy is relative to fcc Ca, hcp Ru and diamond Ge.", "Our list of phases has no other structure of this formula, so none was compared."], "caution": "Some of these results are doubtful; see the notes after them.", "structure": {"cell": {"a": 6.486, "c": 9.147}, "sites": [["Ca", "2a", 0, 0, 0], ["Ru", "8i", 0.1701, 0.1701, 0.4127], ["Ge", "4c", 0, 0.5, 0], ["Ge", "8i", 0.1794, 0.1794, 0.7023]], "relaxed_in": "r²SCAN", "before_relaxation": {"source": "a calculated one from the Open Quantum Materials Database", "space_group": "I-42m", "cell": {"a": 6.529, "c": 9.236}, "sites": [["Ca", "2a", 0, 0, 0], ["Ru", "8i", 0.1707, 0.1707, 0.4133], ["Ge", "4c", 0, 0.5, 0], ["Ge", "8i", 0.1786, 0.1786, 0.7031]]}}, "values": {"formation_energy_eV_per_atom": -0.327, "energy_above_hull_meV_per_atom": 91, "cohesive_energy_eV_per_atom": 4.92, "band_gap_eV": 0.0, "states_at_fermi_level_per_eV_per_atom": 0.29, "unenhanced_sommerfeld_coefficient_mJ_per_K2_per_mol_of_atoms": 0.69, "density_g_per_cm3": 7.6, "volume_Å3_per_atom": 17.49, "magnetic_order": "none", "dimensions_of_bonding": 3, "is_polar": false, "nearest_neighbours_Å": {"Ru–Ge": 2.37, "Ca–Ru": 3.13}, "neighbours": {"Ca": "4 Ru at 3.13 Å and 12 Ge (4 at 3.18, 4 at 3.24 and 4 at 3.47 Å)", "Ru": "6 Ge at 2.37 to 2.65 Å, 3 Ru (2 at 2.72 and 1 at 3.12 Å) and 1 Ca at 3.13 Å", "Ge1": "4 Ru at 2.54 Å, 4 Ge at 3.02 Å and 2 Ca at 3.24 Å", "Ge2": "4 Ru (1 at 2.37, 2 at 2.50 and 1 at 2.65 Å), 7 Ge (2 at 3.02, 1 at 3.29 and 4 at 3.48 Å) and 2 Ca at 3.18 and 3.47 Å"}, "lowest_mixture_of_other_formulas": [{"formula": "Ru2Ge3", "space_group": "Pbcn", "share_of_atoms": 0.682, "formation_energy_eV_per_atom": -0.326, "structure_is_from": "the Materials Project"}, {"formula": "CaRu2Ge2", "space_group": "I4/mmm", "share_of_atoms": 0.227, "formation_energy_eV_per_atom": -0.56, "structure_is_from": "the Materials Project"}, {"formula": "CaGe", "space_group": "Cmcm", "share_of_atoms": 0.091, "formation_energy_eV_per_atom": -0.757, "structure_is_from": "the Materials Project"}], "energy_above_that_mixture_meV_per_atom": 91}, "notes_on_the_results": {"notes": ["The states at the Fermi level are averaged over about 0.1 eV. Its bands overlap so little that this average may be what gives it most of them, so they and the Sommerfeld coefficient are only rough.", "No lower state came from starting with parallel spins.", "It has no gap, as the valence and conduction bands overlap, by at least 0.08 eV."]}, "run_times": {"relaxation_and_ground_state": ["The learned potential PET-MAD, first guess at the structure, which DFT may not use (11 atoms): 10 s on 4 vCPUs (AMD EPYC).", "r²SCAN single point, 5 runs (11 atoms): from 16 s (192 k-points, light settings) to 25 s (192 k-points, spin-polarised, light settings) on 4 vCPUs (AMD EPYC), summing to 1.8 min.", "r²SCAN relaxation (11 atoms, 200 k-points, 6 steps): 11 s on 16 vCPUs (AMD EPYC).", "r²SCAN single point with band energies, 2 runs (11 atoms, 6×6×6 k-mesh): 11 s (bands at 106 k-points) and 30 s (bands at 350 k-points) on 16 vCPUs (AMD EPYC).", "r²SCAN single point with band energies (11 atoms, 6×6×6 k-mesh, bands at 13 k-points): 14 s on 4 vCPUs (AMD EPYC).", "Together these used 23 vCPU-minutes."]}}